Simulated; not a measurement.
{"property": "core-level binding energies and their shifts (XPS)", "surface": "β-Si₃N₄(0001) with 6.0 NH₂ and 6.0 NH per nm²", "species": "O (oxygen atom), after a reaction on the surface. It has become H2NO (with NH2 from the slab, bonded to the surface's Si). Within the slab 1 Si–N bond opened.", "structure_from": "r²SCAN+rVV10 in our DFT code relaxed it, after a search with a learned potential. That search was for the whole adsorbate and met this product on the way, so other products may lie lower, and the barrier to it wasn't calculated. In that functional it lies at -3.13 eV from the clean slab and the free adsorbate.", "series": ["Core levels of the products of the adsorption of single atoms on β-Si₃N₄(0001) with 6.0 NH₂ and 6.0 NH per nm², changing the element", "Core levels of the products of the adsorption of OHx on β-Si₃N₄(0001) with 6.0 NH₂ and 6.0 NH per nm², changing the number of H", "Core levels of the products of the adsorption of O on NHx-ended nitrides, changing the nitride", "Core levels of the products of the adsorption of O on NHx-ended silicon nitride, changing its form and face", "Core levels of the products of the adsorption of O on the metals, nitrides and oxides that meet in selective deposition, changing the surface", "Core levels of the products of the adsorption of O on β-Si₃N₄(0001), changing how the surface is ended"], "slab": "The slab was cut from the bulk crystal, with five atomic planes. Its lowest layers are held at the bulk's places, and their cut bonds are capped with H. Its top was annealed with the learned potential PET-MAD-S 1.6, and r²SCAN+rVV10 then chose among several forms. Here its cell has 45 Si, 69 N, 45 H and O in all, on 1.50 nm², which makes 0.67 of the added species per nm². The crystal's own narrow channels run straight through the slab, to its held back.", "definition": "A binding energy is the energy that takes one electron out of that atom's core shell, with the other electrons relaxed and the nuclei held, as in the main line of an X-ray photoelectron spectrum (XPS). It counts from the clean face's vacuum level, with the substrate's own lines held where they are on the clean face, as spectra are aligned in practice. A measured spectrum counts from the sample's Fermi level, and so lies several eV lower, so it's the distances between the lines here, the substrate's included, that compare with one. A shift is this line less the other, so that a positive one is a higher binding energy. Its initial-state part is the change in the depth of the shell's Kohn–Sham level without a hole, and its final-state part is the rest, which is negative where the hole is better screened. Satellites, multiplets and vibrations are left out.", "method": "Plane-wave PAW DFT in VASP 6.6.1, in r²SCAN, HSE06 and PBEsol, all on that one structure, with a cutoff of 450 eV, real-space projectors, Gaussian smearing of 0.05 eV, the Γ point, and the Coulomb kernel cut off across the vacuum. The PAW files are Si_GW, N_GW, H and O. Each energy is the difference of two self-consistent total energies, with and without the hole (ΔSCF). The hole is spherical and has no spin, and the rest of the core is frozen. The runs have no spin. The electron leaves the slab. Our own classical correction turns the thin slab, with a hole in every cell, into a thick solid with one hole. It treats the hole as a charge in a layered dielectric (after Komsa and Pasquarello, Phys. Rev. Lett. 110, 095505, 2013), whose permittivity is the slab's own answer to a field in r²SCAN. With a hole the bands' fillings are held, with few or no empty bands, so VASP's warnings of too few bands and of their order are expected. The energy is minimised until a step gains under 3 meV, or for at most 16 steps (twice, if those still gain over 30), in PBEsol from the ground state's orbitals, and then in each other functional from the last one's. That aims at the state which grows out of the ground state, though where the hole pulls an empty level down, electrons can drift into it. Charges are Bader's, from critic2, and count the hole's own. They're only a rough guide to a shift, since a hole makes its atom's basin swell, and the border between two atoms of one element moves easily. So a species' gain of Bader electrons overstates what the hole draws from the slab, most of all where its atom is bonded to the surface. A bond here is a distance within about 0.4 Å of the sum of two covalent radii.", "scale": "The calculation gives only differences, so each functional is made to match one measured line of each element, which no shift depends on: O 1s at 539.9 eV in H2O gas (as given by Ozaki et al., 2016); Si 2p3/2 at 107.1 eV in SiH4 gas (our estimate from the 107.3 eV that Ozaki et al., 2016 give for Si 2p, which we take for the doublet's centre); N 1s at 405.52 eV in NH3 gas (as given by Jana and Herbert, 2023).", "known_errors": "Our lab check was on OH, water and small molecules on oxides, half of them on TiO₂. r²SCAN missed 14 measured shifts between two lines of one element in one sample by 0.30 eV on average, or 11% of their mean size (HSE06 by 0.31 eV and PBEsol by 0.29 eV), and by 1.1 at most, and had the right sign in 14 of the 14 of 0.2 eV or more. It missed 4 distances between lines of unlike elements by 0.34 eV on average, or 0.16% (HSE06 by 0.26 eV and PBEsol by 0.53 eV), and by 0.5 at most. That met our own marks. It had no case like this one, with such a species on this sort of substrate, so these values' errors may be larger. On the molecules by which we chose the PAW files, r²SCAN's shifts differed on average from those of all-electron PySCF, whose whole core relaxes, by 0.03 eV for O (2%; 8 molecules; 0.05 eV in the final-state part alone), 0.18 eV for Si (7%; 6 molecules; 0.11 eV in the final-state part alone) and 0.04 eV for N (1%; 8 molecules; 0.02 eV in the final-state part alone). In tests on a few insulators and semiconductors, a line moved by 0.03 eV on average and 0.16 at most with the holes twice as far apart, at the same coverage (21 holes, in PBEsol); by 0.03 eV on average and 0.10 at most with a thicker slab (9 holes, in PBEsol); by 0.01 eV on average and 0.08 at most with a finer k-mesh (15 holes, in PBEsol); by 0.03 eV on average and 0.13 at most with a cutoff of 600 eV and exact projectors (9 holes, in r²SCAN). Between our thin slabs of one compound, the distance of the substrate's own lines from each other varies by up to about 0.4 eV (0.7 in SrTiO₃). No shift of a surface species from a free molecule was checked against measurements, and such a one also has the error of the face's vacuum level. The lines are for this coverage, and include the field of the species in the other cells. In three PBEsol tests outside metals, a quarter of the coverage moved a line by 0.14 to 0.37 eV, or 14 to 27% of the species' change to the vacuum level. A line also depends on its structure: bonds 0.02 Å shorter moved one molecule's Hf 4f by 0.22 eV.", "substrate": {"about": "Its own lines are of a hole on one atom near the clean slab's middle, which is only 4 Å under its outermost atoms, moved by their initial-state shifts to the mean of that element's atoms there.", "binding_energy_eV": {"Si 2p3/2": {"r²SCAN": 104.67, "HSE06": 104.68, "PBEsol": 104.55}, "N 1s": {"r²SCAN": 400.42, "HSE06": 400.44, "PBEsol": 400.55}}, "standard_deviation_of_those_atoms'_levels_in_r²SCAN_eV": {"Si": 0.05, "N": 0.1}, "electronic_permittivity_in_the_slab's_middle_in_r²SCAN": 4.1, "change_of_the_vacuum_level_from_the_clean_face's_in_r²SCAN_eV": -0.05}, "lines": [{"line": "O 1s", "atom": "O1", "which_is": "O, bonded to N and Si of the surface", "atoms_like_it_with_itself": 1, "bond_lengths_ang": {"surface N": [1.44], "surface Si": [1.67]}, "height_over_the_clean_face's_outermost_heavy_atom_ang": 0.0, "binding_energy_eV": {"r²SCAN": 536.39, "HSE06": 536.37, "PBEsol": 536.45}, "shifts": [{"from": "free H2O's O bonded to 2 H", "eV": {"r²SCAN": -3.51, "HSE06": -3.53, "PBEsol": -3.45}, "initial-state_part_in_r²SCAN_eV": -0.44, "final-state_part_in_r²SCAN_eV": -3.07}], "in_r²SCAN": {"bader_charge_without_and_with_the_hole_e": [-1.01, -0.57], "species'_gain_of_bader_electrons_with_the_hole": 0.56, "correction_for_the_hole's_images_already_included_eV": 2.05}}, {"line": "Si 2p3/2", "atom": "Si2", "which_is": "surface Si bonded to 3 N, and to O of the species", "atoms_like_it_with_itself": 1, "bond_lengths_ang": {"N": [1.69, 1.72, 1.73], "species O": [1.67]}, "height_over_the_clean_face's_outermost_heavy_atom_ang": -1.4, "binding_energy_eV": {"r²SCAN": 105.06, "HSE06": 105.07, "PBEsol": 104.92}, "shifts": [{"from": "the substrate's own line", "eV": {"r²SCAN": 0.39, "HSE06": 0.4, "PBEsol": 0.37}, "initial-state_part_in_r²SCAN_eV": 0.14, "final-state_part_in_r²SCAN_eV": 0.25}], "in_r²SCAN": {"bader_charge_without_and_with_the_hole_e": [3.11, 3.14], "correction_for_the_hole's_images_already_included_eV": 1.92}}, {"line": "N 1s", "atom": "N3", "which_is": "surface N bonded to 2 H, and to O of the species", "atoms_like_it_with_itself": 1, "bond_lengths_ang": {"H": [1.02, 1.02], "species O": [1.44]}, "hydrogen_bonds": ["accepted from N, 1.98 Å from the H"], "height_over_the_clean_face's_outermost_heavy_atom_ang": 0.6, "doubt": "Its energy was slow to settle, probably as electrons drifted into a level that the hole pulls down. So every functional's value may include some or all of that transfer, and a measured line may be split, or lie higher. ", "binding_energy_eV": {"r²SCAN": 404.69, "HSE06": 404.77, "PBEsol": 404.63}, "shifts": [{"from": "the substrate's own line", "eV": {"r²SCAN": 4.27, "HSE06": 4.33, "PBEsol": 4.07}, "initial-state_part_in_r²SCAN_eV": 3.14, "final-state_part_in_r²SCAN_eV": 1.13}], "in_r²SCAN": {"bader_charge_without_and_with_the_hole_e": [-0.63, -0.78], "correction_for_the_hole's_images_already_included_eV": 2.1}}], "agreement_of_the_functionals": {"shifts_whose_sign_they_agree_on": 3, "shifts_whose_sign_they_disagree_on": 0, "their_mean_span": "0.12 eV, or 4% of the shifts' mean size"}, "clean_face's_top_atoms'_binding_energies_in_r²SCAN_eV": ["N bonded to 2 H and Si, 0.0 Å deep: 402.16", "Si bonded to 4 N, 1.4 Å deep: 104.83", "N bonded to H and 2 Si, 1.5 Å deep: 400.95", "N bonded to 3 Si, 1.2 Å deep: 400.59", "Si bonded to 4 N, 2.9 Å deep: 104.71", "N bonded to 3 Si, 2.9 Å deep: 400.64"], "structure": {"about": "In Å, with z along the outward normal. The atoms with lines are numbered, and the rest of the species and the slab's nearest atoms follow.", "cell_ang": [[13.158, 0.0, 0.0], [-6.579, 11.395, 0.0], [0.0, 0.0, 20.0]], "atoms": ["O1 0.00 0.00 0.00", "Si2 -0.66 -0.55 -1.43", "N3 -0.47 1.23 0.57", "H -0.68 0.98 1.53", "H 0.37 1.81 0.62", "N -0.01 -2.11 -1.51", "N -2.37 -0.73 -1.26", "N -0.16 0.26 -2.88", "H -1.72 2.01 -0.76", "H -0.42 -2.74 -0.82", "H 1.54 2.44 -0.86", "H 1.51 -2.45 0.13", "Si -0.66 -0.54 -4.34", "N 1.84 1.71 -1.51", "N -2.41 1.99 -1.51", "Si -3.03 -2.32 -1.42", "Si -3.43 0.63 -1.43", "Si 0.50 -2.96 -2.89", "Si 0.84 1.67 -2.88", "H -2.82 3.50 0.13", "N -2.38 -0.74 -4.31", "N 0.04 -2.12 -4.35", "N -2.47 -3.15 -0.01", "H -2.46 -2.60 0.83", "N -2.62 -3.16 -2.89", "H -3.91 0.36 0.84"]}, "run_times": ["the ground state of a slab in VASP, in PBEsol and then r²SCAN and then HSE06, with its answer to a field (160 atoms): 1,310 s on 16 vCPUs (AMD EPYC).", "a core hole of a slab in VASP, in PBEsol and then r²SCAN and then HSE06, 3 runs (160 atoms): 569 to 1,122 s each on 16 vCPUs (AMD EPYC, Intel Xeon)."]}